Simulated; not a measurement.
{"formula": "Sr2RhTaO6", "space_group": "I4/m", "property": "point defect", "of": {"defect": "Rh on Sr's site"}, "method": {"name": "DD-RSH-CAM supercell at one k-point, with the atoms held where r²SCAN left them after a search in PBEsol, and corrected for its size", "program": "VASP 6.6.1, with our DFT code for the band gap and the permittivities, and pydefect 0.10.1 for the correction"}, "notes": ["Charges from +3 to −3 were calculated, in a supercell of 60 atoms whose images lie 9.7 Å apart. There, at one mean-value k-point, away from Γ, VASP relaxed 28 defect structures with PBEsol, and then, with r²SCAN, the best at each charge that the defect held. A relaxation stops, often at its first step in the second functional, once it is predicted to gain under 4 meV more in the first or 8 meV in the second, and that gain is counted. One that runs out of steps may have up to 50 meV left. The size correction (after Kumagai and Oba) uses a static permittivity of 18 to 21 by axis.", "VASP then ran DD-RSH-CAM on five of the defect's structures and on the perfect cell, with the atoms held. Those are the states that were stable in r²SCAN or might become so, with any other spin that lay lowest in PBEsol but that neither of the two could hold, and the hybrid hasn't tested any other charge. The valence-band top is the perfect cell's highest level, moved by r²SCAN's step from its k-point to the true top, and the gap of 4.2 eV is DD-RSH-CAM's by our DFT code. These values leave out spin–orbit coupling, which narrows the ground state's gap by 0.04 eV. DD-RSH-CAM's share of exact exchange falls from 100% at short range to 18% at long range, which is the inverse of the crystal's electronic permittivity, and is half way between at 0.3 Å. Where a band edge is made of d levels whose shell isn't full, DD-RSH-CAM's gap can be far too wide: by 1 to 3 eV in the monoxides from MnO to NiO (Liu et al., 2020, J. Phys.: Condens. Matter 32, 015502). In our tests it is 0.7 eV too wide in TiO₂, whose shell is empty, and in LiCoO₂, whose cobalt has no moment, it is 6.5 eV where HSE06 gives 4.2.", "Each charge's spin was chosen at a k-point that splits degenerate levels, and in PBEsol unless another came close there, so a higher one may be the true one. Only the nearest neighbours are listed, so longer bonds may be left out.", "The remaining notes are on the crystal's structure and ground state.", "In our tests on compounds of Rh, Ir, Pd, Pt or Au with oxygen or a halogen, the gap in r²SCAN was typically 30 to 50% narrower than HSE06's, which may itself be too wide."], "caution": "Some of these results are doubtful; see the notes after them.", "values": {"host_band_gap_eV": 4.22, "stable_charges": null, "transition_levels": [{"charges": "+1/0", "above_valence_band_eV": 1.52, "below_conduction_band_eV": 2.7}, {"charges": "0/-2", "above_valence_band_eV": null, "below_conduction_band_eV": null}, {"charges": "-2/-3", "above_valence_band_eV": 4.1, "below_conduction_band_eV": 0.12}]}, "structure": {"cell": {"a": 5.593, "c": 8.001}, "sites": [["Sr", "4d", 0, 0.5, 0.25], ["Rh", "2a", 0, 0, 0], ["Ta", "2b", 0, 0, 0.5], ["O", "4e", 0, 0, 0.2534], ["O", "8h", 0.2157, 0.2913, 0]], "relaxed_in": "r²SCAN", "starting_structure": "a calculated one, made by putting other elements into a structure from the Materials Project or the Crystallography Open Database and relaxing it with the learned potential PET-OMat"}, "ground_state": {"method": "r²SCAN", "program": "our DFT code", "energy_above_hull_meV_per_atom": 0, "magnetic_order": "none"}, "notes_on_the_results": {"notes": ["At a charge of −1 it was run only without spin, between two states that have spin. So a lower state there may have been missed, and the level that skips it isn't settled.", "As the Fermi level rises through the gap, the defect's charge seems to go from +1 to 0, then −2, then −3. (+1/0) lies 1.52 eV above the valence-band top and 2.70 eV below the conduction-band bottom. (0/−2) isn't settled, and came out 3.17 eV above the valence-band top and 1.05 eV below the conduction-band bottom. It takes more than one electron at once (negative U), and there the charge −1 lies 0.11 eV higher. (−2/−3) lies 4.10 eV above the valence-band top and 0.12 eV below the conduction-band bottom.", "Counting from the valence-band top, the study from r²SCAN's energies, in HSE06's gap of 3.0 eV, has (+1/0) at 1.05 eV; (0/−1) at 2.28 eV; (−1/−2) at 2.65 eV. That puts (+1/0) 1.97 eV, (0/−1) 0.74 eV and (−1/−2) 0.37 eV below HSE06's conduction-band bottom.", "At a charge of +1, it has 5 O at 1.98 to 2.10 Å, where Sr had 12 O at 2.61 to 3.03 Å (of which 7 O are now 3.20 to 3.64 Å away), and lies 1.0 Å off the site. At a charge of 0, with one unpaired electron and 83% of the atoms' spin on one Rh, it has 5 O at 2.08 to 2.31 Å, where Sr had 12 O at 2.61 to 3.03 Å (of which 7 O are now 3.22 to 3.65 Å away), and lies 0.9 Å off the site. At a charge of −2, with one unpaired electron and 81% of the atoms' spin on one Rh, it has 5 O at 2.07 to 2.64 Å, where Sr had 12 O at 2.61 to 3.03 Å (of which 7 O are now 3.30 to 3.72 Å away), and lies 0.9 Å off the site. At a charge of −3, with two unpaired electrons and 84% of the atoms' spin on two Rh, it has 4 O at 2.00 to 2.72 Å, where Sr had 12 O at 2.61 to 3.03 Å (of which 8 O are now 3.25 to 4.41 Å away), and lies 1.4 Å off the site, and 2 O atoms have moved 0.6 to 0.7 Å away from the defect's site.", "At a charge of +1, DD-RSH-CAM leaves a force of 1.5 eV/Å, net of any in the perfect cell, on an atom, so that state might gain up to some tenths of an eV by relaxing.", "Where Rh has a partly filled d or f shell, its levels are less sure, since its structures and spins come from semilocal functionals, and a hybrid too can misplace such a shell. That near the conduction-band bottom, and at so high a charge, (−2/−3) may not lie in the gap at all, given the error of the correction for the cell's size.", "In the study in r²SCAN, the last electron at a charge of −3 is bound hardly more deeply, if at all, than one that traps itself in the perfect crystal, which gains 0.18 eV with its self-interaction avoided. So it may belong or pass to the host, and that charge may not be stable.", "Another form of this crystal is 1 meV per atom lower, so this one may be unstable to a distortion that this supercell can't hold."], "on_the_method": {"known_error": "This sort of defect wasn't checked systematically, but donors' levels deeper than 0.1 eV were 0.4 eV from measured ones on average, and anion vacancies' 0.2 eV."}}, "run_times": {"this_property": ["Our DFT code, r²SCAN DFPT permittivity and Born charges with their ground state (10 atoms, 5×5×5 k-mesh, further k-points of its own for the field's response): 17 s on 16 vCPUs (AMD EPYC).", "Our DFT code, RPA@r²SCAN dielectric matrix at one q-point with its ground state (10 atoms, 4 k-points, 1,123 empty bands, 150 eV screening cutoff): 13 s on 16 vCPUs (AMD EPYC).", "Our DFT code, DD-RSH-CAM single point (10 atoms, 4×4×4 k-mesh): 20 s on 16 vCPUs (AMD EPYC).", "Our DFT code, DD-RSH-CAM's screened stand-in single point with band energies (10 atoms, 4×4×4 k-mesh, bands at 3 k-points): 25 s on 16 vCPUs (AMD EPYC).", "Our DFT code, HSE06 single point with band energies (10 atoms, 4×4×4 k-mesh, bands at 3 k-points): 24 s on 16 vCPUs (AMD EPYC).", "Our DFT code, r²SCAN single point with band energies (10 atoms, 6×6×6 k-mesh, bands at 4 k-points): 12 s on 4 vCPUs (AMD EPYC).", "Our DFT code, r²SCAN DFPT Γ-point phonons, permittivity and Born charges with their ground state (10 atoms, 5×5×5 k-mesh, further k-points of its own for the field's response): 26 s on 16 vCPUs (AMD EPYC).", "pydefect, finite-size charge corrections, 34 runs: 2 to 3 s each on 4 vCPUs (AMD EPYC), summing to 71 s.", "Its runs, timed or not, include those on the perfect crystal, and the semilocal search for the defect's structures."]}}